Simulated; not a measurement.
{"series": "Ions by the loss of OH from TiClₙ(OH), in the gas", "what_changes": "the number of Cl ligands, n", "about": "These values are gathered from the members' own records, and the series may have further members that aren't given here. A pair of members is compared in the methods that have both. The methods disagree on it if two put it in opposite orders, each by more than any stated margin, and it's otherwise too close to tell if one is within that margin. Signs are counted likewise. A percentage is null where the mean size is within the margin. Agreement between methods doesn't show that they're right.", "quantities": [{"quantity": "the threshold at 0 K of dissociative attachment, with the electron on what is lost, in eV", "methods_and_checks": ["A threshold is the least energy that an electron has to bring for the parts at rest, with no barrier or resonance calculated, and a negative one means that the step gives out energy. Single points in PySCF, in a triple-zeta basis with diffuse functions (quadruple zeta for CCSD(T)), on ωB97X-D3(BJ) structures, with a shared spin–orbit shift and, unless the value is vertical, zero-point energy. A member may never have been made. Each ion has the lowest form that any start reached. Other isomers weren't searched for, and may lie lower. Thresholds of attachment aren't checked against measurements."], "members": [{"member": "e⁻ + Ti(OH) → Ti + OH⁻", "note": "The methods disagree on the spin of Ti: the quintet is lower in r²SCAN-D4, by up to 0.37 eV. The relaxed Ti is taken as the triplet in every method. The doublet of Ti(OH) lies too close to its quartet to be sure of its spin.", "ωB97M-V": 2.66, "PBE0-D3(BJ)": 3.12, "r²SCAN-D4": 3.53, "B2GP-PLYP-D3(BJ)": 2.62, "CCSD(T)": 2.59}, {"member": "e⁻ + TiCl(OH) → TiCl + OH⁻", "ωB97M-V": 3.53, "PBE0-D3(BJ)": 3.53, "r²SCAN-D4": 3.56, "B2GP-PLYP-D3(BJ)": 3.61, "CCSD(T)": 3.71}, {"member": "e⁻ + TiCl2(OH) → TiCl2 + OH⁻", "ωB97M-V": 3.16, "PBE0-D3(BJ)": 3.26, "r²SCAN-D4": 3.42, "B2GP-PLYP-D3(BJ)": 3.22, "CCSD(T)": 3.33}, {"member": "e⁻ + TiCl3(OH) → TiCl3 + OH⁻", "ωB97M-V": 2.48, "PBE0-D3(BJ)": 2.67, "r²SCAN-D4": 2.96, "B2GP-PLYP-D3(BJ)": 2.77, "CCSD(T)": 2.76}], "agreement": {"margin": 0.05, "all methods": {"on_each_member's_sign": {"agree": 4, "disagree": 0}, "on_each_pair's_order": {"agree": 3, "disagree": 2, "too_close_to_tell": 1}}, "PBE0-D3(BJ) against ωB97M-V": {"on_each_member's_sign": {"agree": 4, "disagree": 0}, "on_each_pair's_order": {"agree": 6, "disagree": 0}, "mean_difference": 0.187, "mean_absolute_difference_as_percent_of_the_mean_size": 6.3, "mean_absolute_difference_in_changes_between_members_as_percent_of_their_mean_size": 40.3}, "r²SCAN-D4 against ωB97M-V": {"on_each_member's_sign": {"agree": 4, "disagree": 0}, "on_each_pair's_order": {"agree": 4, "disagree": 1, "too_close_to_tell": 1}, "mean_difference": 0.41, "mean_absolute_difference_as_percent_of_the_mean_size": 13.9, "mean_absolute_difference_in_changes_between_members_as_percent_of_their_mean_size": 75.1}, "B2GP-PLYP-D3(BJ) against ωB97M-V": {"on_each_member's_sign": {"agree": 4, "disagree": 0}, "on_each_pair's_order": {"agree": 5, "disagree": 1}, "mean_difference": 0.0975, "mean_absolute_difference_as_percent_of_the_mean_size": 4.0, "mean_absolute_difference_in_changes_between_members_as_percent_of_their_mean_size": 27.7}, "CCSD(T) against ωB97M-V": {"on_each_member's_sign": {"agree": 4, "disagree": 0}, "on_each_pair's_order": {"agree": 5, "disagree": 1}, "mean_difference": 0.14, "mean_absolute_difference_as_percent_of_the_mean_size": 5.9, "mean_absolute_difference_in_changes_between_members_as_percent_of_their_mean_size": 29.0}}}, {"quantity": "the threshold at 0 K of dissociative ionisation, in eV", "methods_and_checks": ["A threshold is the least energy that an electron has to bring for the parts at rest, with no barrier or resonance calculated, and a negative one means that the step gives out energy. Single points in PySCF, in a triple-zeta basis with diffuse functions (quadruple zeta for CCSD(T)), on ωB97X-D3(BJ) structures, with a shared spin–orbit shift and, unless the value is vertical, zero-point energy. A member may never have been made. Each ion has the lowest form that any start reached. Other isomers weren't searched for, and may lie lower. The check that follows covers only the members that are marked as within it. On 16 measured thresholds of dissociative ionisation (of halomethanes, three hydrides and three carbonyls), ωB97M-V is off by a mean of 0.25 eV (2.1%), which passes the limit of 3% that was set beforehand, as do its trends."], "members": [{"member": "e⁻ + Ti(OH) → Ti⁺ + OH + 2 e⁻", "note": "ωB97M-V is 0.48 eV from CCSD(T) for this value, so the main value is unsure. The doublet of Ti(OH) lies too close to its quartet to be sure of its spin.", "ωB97M-V": 10.97, "PBE0-D3(BJ)": 11.12, "r²SCAN-D4": 11.25, "B2GP-PLYP-D3(BJ)": 11.17, "CCSD(T)": 11.45}, {"member": "e⁻ + TiCl(OH) → TiCl⁺ + OH + 2 e⁻", "ωB97M-V": 12.15, "PBE0-D3(BJ)": 12.17, "r²SCAN-D4": 12.35, "B2GP-PLYP-D3(BJ)": 12.3, "CCSD(T)": 12.49}, {"member": "e⁻ + TiCl3(OH) → TiCl3⁺ + OH + 2 e⁻", "ωB97M-V": 13.36, "PBE0-D3(BJ)": 13.23, "r²SCAN-D4": 13.24, "B2GP-PLYP-D3(BJ)": 13.27, "CCSD(T)": 13.4}], "agreement": {"margin": 0.05, "all methods": {"on_each_member's_sign": {"agree": 3, "disagree": 0}, "on_each_pair's_order": {"agree": 3, "disagree": 0}}, "PBE0-D3(BJ) against ωB97M-V": {"on_each_member's_sign": {"agree": 3, "disagree": 0}, "on_each_pair's_order": {"agree": 3, "disagree": 0}, "mean_difference": 0.0133, "mean_absolute_difference_as_percent_of_the_mean_size": 0.8, "mean_absolute_difference_in_changes_between_members_as_percent_of_their_mean_size": 11.7}, "r²SCAN-D4 against ωB97M-V": {"on_each_member's_sign": {"agree": 3, "disagree": 0}, "on_each_pair's_order": {"agree": 3, "disagree": 0}, "mean_difference": 0.12, "mean_absolute_difference_as_percent_of_the_mean_size": 1.6, "mean_absolute_difference_in_changes_between_members_as_percent_of_their_mean_size": 16.7}, "B2GP-PLYP-D3(BJ) against ωB97M-V": {"on_each_member's_sign": {"agree": 3, "disagree": 0}, "on_each_pair's_order": {"agree": 3, "disagree": 0}, "mean_difference": 0.0867, "mean_absolute_difference_as_percent_of_the_mean_size": 1.2, "mean_absolute_difference_in_changes_between_members_as_percent_of_their_mean_size": 12.1}, "CCSD(T) against ωB97M-V": {"on_each_member's_sign": {"agree": 3, "disagree": 0}, "on_each_pair's_order": {"agree": 3, "disagree": 0}, "mean_difference": 0.287, "mean_absolute_difference_as_percent_of_the_mean_size": 2.4, "mean_absolute_difference_in_changes_between_members_as_percent_of_their_mean_size": 18.4}}}, {"quantity": "the threshold at 0 K of dissociative attachment, with the electron on what remains, in eV", "methods_and_checks": ["A threshold is the least energy that an electron has to bring for the parts at rest, with no barrier or resonance calculated, and a negative one means that the step gives out energy. Single points in PySCF, in a triple-zeta basis with diffuse functions (quadruple zeta for CCSD(T)), on ωB97X-D3(BJ) structures, with a shared spin–orbit shift and, unless the value is vertical, zero-point energy. A member may never have been made. Each ion has the lowest form that any start reached. Other isomers weren't searched for, and may lie lower. Thresholds of attachment aren't checked against measurements."], "members": [{"member": "e⁻ + Ti(OH) → Ti⁻ + OH", "note": "The doublet of Ti(OH) lies too close to its quartet to be sure of its spin.", "ωB97M-V": 4.31, "PBE0-D3(BJ)": 4.31, "r²SCAN-D4": 4.31, "B2GP-PLYP-D3(BJ)": 4.47, "CCSD(T)": 4.46}, {"member": "e⁻ + TiCl(OH) → TiCl⁻ + OH", "ωB97M-V": 4.07, "PBE0-D3(BJ)": 4.13, "r²SCAN-D4": 4.29, "B2GP-PLYP-D3(BJ)": 4.21, "CCSD(T)": 4.2}, {"member": "e⁻ + TiCl3(OH) → TiCl3⁻ + OH", "note": "ωB97M-V is 0.58 eV from CCSD(T) for this value, so the main value is unsure. CCSD(T) is unsure, since its triples move it by 0.94 eV for this value.", "ωB97M-V": 2.01, "PBE0-D3(BJ)": 2.22, "r²SCAN-D4": 2.74, "B2GP-PLYP-D3(BJ)": 2.51, "CCSD(T)": 2.58}], "agreement": {"margin": 0.05, "all methods": {"on_each_member's_sign": {"agree": 3, "disagree": 0}, "on_each_pair's_order": {"agree": 2, "disagree": 0, "too_close_to_tell": 1}}, "PBE0-D3(BJ) against ωB97M-V": {"on_each_member's_sign": {"agree": 3, "disagree": 0}, "on_each_pair's_order": {"agree": 3, "disagree": 0}, "mean_difference": 0.09, "mean_absolute_difference_as_percent_of_the_mean_size": 2.6, "mean_absolute_difference_in_changes_between_members_as_percent_of_their_mean_size": 9.1}, "r²SCAN-D4 against ωB97M-V": {"on_each_member's_sign": {"agree": 3, "disagree": 0}, "on_each_pair's_order": {"agree": 2, "disagree": 0, "too_close_to_tell": 1}, "mean_difference": 0.317, "mean_absolute_difference_as_percent_of_the_mean_size": 9.1, "mean_absolute_difference_in_changes_between_members_as_percent_of_their_mean_size": 31.7}, "B2GP-PLYP-D3(BJ) against ωB97M-V": {"on_each_member's_sign": {"agree": 3, "disagree": 0}, "on_each_pair's_order": {"agree": 3, "disagree": 0}, "mean_difference": 0.267, "mean_absolute_difference_as_percent_of_the_mean_size": 7.7, "mean_absolute_difference_in_changes_between_members_as_percent_of_their_mean_size": 15.7}, "CCSD(T) against ωB97M-V": {"on_each_member's_sign": {"agree": 3, "disagree": 0}, "on_each_pair's_order": {"agree": 3, "disagree": 0}, "mean_difference": 0.283, "mean_absolute_difference_as_percent_of_the_mean_size": 8.2, "mean_absolute_difference_in_changes_between_members_as_percent_of_their_mean_size": 19.1}}}]}